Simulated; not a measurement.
{"formula": "AgBiP2Se6", "space_group": "R-3", "property": "relaxed structure and ground state", "method": {"name": "OFR2", "program": "VASP 6.6.1", "in_general": "The crystal is relaxed with density functional theory in VASP, a plane-wave PAW code, using OFR2, a meta-GGA functional that takes the density's Laplacian in place of the orbitals' kinetic energy, with spin. DFT starts from a learned potential's guess (PET-MAD or PET-OMat) where that lies near the starting structure, and from the starting structure too where the guess goes far. A few collinear magnetic orders are tried wherever a moment survives, and the relaxation keeps the starting symmetry unless such an order lowers it. All this is at 0 K, for perfectly ordered crystals, without zero-point energy, spin–orbit coupling, a Hubbard U or long-range dispersion forces. VASP gives the energies, forces and stresses, and our own optimiser moves the atoms and the cell, with the stress corrected for the finite cutoff. In our tests 14 of 17 magnets with up to four atoms gave a result, for 4 to 38 core-hours each, and most larger ones hadn't after three hours on 16 CPUs. Its stress missed its energy's slope by enough to move the volumes of elemental H, Mn and Fe by 4 to 5%, and its forces on Zr were noisy by up to 0.08 eV/Å. Two elements that it doesn't take here converged in it to energies that seem too low by over 0.1 eV per atom, and a compound could do the same.", "caveats": ["Spin–orbit coupling, which is left out, may narrow or close this gap. In our tests on 266 insulators with bismuth, pooled over methods from PBE and r²SCAN to hybrids and G₀W₀, it took 0.45 eV off the gap in the median, and up to 1.7.", "In our tests this functional took one or more elements, which it isn't run on, to energies that seem too low by over 0.1 eV per atom. A compound could do the same."]}, "values": {"volume_Å3_per_atom": 25.55, "density_g_per_cm3": 5.54, "formation_energy_eV_per_atom": -0.192, "band_gap_eV": 1.35, "least_direct_gap_eV": 1.48, "magnetic_order": "none"}, "structure": {"cell": {"a": 6.632, "c": 40.251}, "sites": [["Ag", "6c", 0, 0, 0.094], ["Bi", "6c", 0, 0, 0.4123], ["P", "6c", 0, 0, 0.2226], ["P", "6c", 0, 0, 0.279], ["Se", "18f", 0.006, 0.3793, 0.627], ["Se", "18f", 0.008, 0.6459, 0.8719]], "relaxed_in": "OFR2", "starting_structure": "a measured one from the Crystallography Open Database", "before_relaxation": {"space_group": "R-3", "cell": {"a": 6.652, "c": 39.615}, "sites": [["Ag", "6c", 0, 0, 0.0944], ["Bi", "6c", 0, 0, 0.412], ["P", "6c", 0, 0, 0.2221], ["P", "6c", 0, 0, 0.279], ["Se", "18f", 0.0012, 0.3761, 0.6278], ["Se", "18f", 0.0098, 0.6437, 0.8712]]}}, "measured": ["Measured at an unlisted temperature: a = 6.652 Å and c = 39.615 Å (Gave et al., Inorganic Chemistry, 2005; COD 4327327). The relaxed volume is 1.0% larger. In the measured cell, the relaxed fractional coordinates put every atom within 0.05 Å of its measured place."], "notes_on_the_results": {"notes": ["Relaxed AgBiP₂Se₆: space group R-3, 20 atoms in the primitive cell, 25.55 Å³ per atom, 5.54 g/cm³", "Neighbours: Ag has 6 Se (3 at 2.74 and 3 at 3.00 Å) [AgSe₆ octahedron, angles 73 to 98°]. Bi has 6 Se (3 at 2.94 and 3 at 2.95 Å) [BiSe₆ octahedron, angles 80 to 95°]. P1 has 3 Se at 2.21 Å and 1 P at 2.27 Å. P2 has 3 Se at 2.19 Å and 1 P at 2.27 Å. Se1 has 1 P at 2.19 Å, 1 Bi at 2.95 Å and 1 Ag at 3.00 Å. Se2 has 1 P at 2.21 Å, 1 Ag at 2.74 Å and 1 Bi at 2.94 Å. The shortest Ag–Bi distance is 3.88 Å.", "The strongest bonds, judged by their lengths, form layers, and the shortest contact between those is Se–Se at 3.79 Å.", "DFT ends in this structure both from the starting structure and from a learned potential's guess.", "Formation energy: −0.192 eV per atom, from fcc Ag (space group Fm-3m), rhombohedral Bi (space group R-3m), black P (space group Cmce; measured enthalpies usually start from red P or else from white P, which lies higher) and trigonal Se (space group P3_121).", "Magnetism: no moments survive from a start with parallel spins.", "Band gap (OFR2): 1.35 eV, indirect, from a point near k = (0.14, 0.16, 0.11) to Γ. At their nearest, the two edges' k-points lie 0.29 Å⁻¹ apart. The least direct gap is 1.48 eV, at Γ. Spin–orbit coupling, which is left out, may narrow or close this gap. In our tests on 266 insulators with bismuth, pooled over methods from PBE and r²SCAN to hybrids and G₀W₀, it took 0.45 eV off the gap in the median, and up to 1.7. Here k is in the reciprocal axes of the conventional cell."]}, "run_times": {"this_calculation": ["VASP, OFR2 single point (20 atoms, 16 k-points, spin-polarised, light settings): 2.1 min on 16 vCPUs (AMD EPYC).", "VASP, OFR2 single point (20 atoms, 16 k-points, spin-polarised, light settings): 3.9 min on 4 vCPUs (Intel Xeon).", "The learned potential PET-OMat, finite-difference Hessian to precondition DFT's relaxation, 3 runs (20 atoms): 8 to 9 s each on 4 vCPUs, summing to 25 s.", "VASP, OFR2 relaxation, 3 runs (20 atoms): from 4.5 min (16 k-points, 3 steps) to 14 min (16 k-points, 7 steps) on 16 vCPUs (AMD EPYC), summing to 26 min.", "VASP, OFR2 single point with band energies (20 atoms, 25 k-points, bands at 115 k-points): 14 min on 16 vCPUs (AMD EPYC).", "Together these used 11 vCPU-hours."]}}